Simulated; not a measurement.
{"formula": "Cs3CaCd2F9", "space_group": "P-3m1", "property": "band gap", "method": {"name": "HSE06, without phonons or spin–orbit coupling, but for the values that name the coupling", "program": "dft"}, "values": {"band_gap_eV": 6.57, "gap_type": "indirect, but nearly direct", "valence_top_at": "K", "conduction_bottom_at": "Γ", "least_direct_gap_eV": 6.58, "least_direct_gap_at": "Γ", "band_gap_with_spin_orbit_eV": 6.57}, "structure": {"cell": {"a": 6.349, "c": 7.777}, "sites": [["Cs", "1a", 0, 0, 0], ["Cs", "2d", "1/3", "2/3", 0.33], ["Ca", "1b", 0, 0, 0.5], ["Cd", "2d", "1/3", "2/3", 0.833], ["F", "3e", 0.5, 0, 0], ["F", "6i", 0.1671, 0.8329, 0.6674]], "relaxed_in": "r²SCAN", "starting_structure": "a calculated one from the Alexandria database"}, "ground_state": {"method": "r²SCAN", "program": "dft", "energy_above_hull_meV_per_atom": 0, "band_gap_eV": 5.27, "magnetic_order": "none"}, "notes_on_the_results": {"notes": ["Spin–orbit coupling doesn't change the gap in r²SCAN on this structure, and so is taken not to change HSE06's."], "on_the_method": {"known_error": "In our tests on 19 halides to which it gave over 6 eV, HSE06 was 2 eV narrower than the measured gap on average."}}, "run_times": {"this_property": ["HSE06 single point with band energies (15 atoms, 18 k-points, bands at 3 k-points): 11 s on 16 vCPUs (AMD EPYC).", "r²SCAN+SOC single point with band energies (15 atoms, 36 k-points, with a search for the band edges over many further k-points): 30 s on 16 vCPUs (Intel Xeon).", "Together these used 11 vCPU-minutes.", "Of these, the runs added for a study of the band edges with spin–orbit coupling (methods run: r²SCAN+SOC) used 8.0 vCPU-minutes.", "A calculation may also rest on runs that weren't added for it."]}}